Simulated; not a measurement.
{"subject": "Diffusion of Ag along the (11-24)[1-100] symmetric tilt boundary of Ru (hcp)", "series": ["Solutes and the host's own atoms diffusing along the (11-24)[1-100] symmetric tilt boundary of Ru (hcp), in which the moving element changes", "Diffusion of Ag along grain boundaries of Ru (hcp), in which the boundary changes", "Diffusion of Ag along the (11-24)[1-100] symmetric tilt boundary of metals, in which the host changes"], "method": "Plane-wave PAW r²SCAN, at a cutoff of 450 eV, with no spin–orbit coupling, zero-point energy, tunnelling or entropy. The periodic cell has 120 sites and one defect, 8.3 Å from its images. Its size is fixed, as are the atoms at its second boundary, 12.9 Å away. The perfect crystal's cell has 96 sites, and meshes that are about as dense. A learned potential proposed the defect's forms and the hops between them, some of several atoms at once, within about 4.5 Å of the boundary. An optimiser of ours then relaxed on r²SCAN's forces the forms that might be lowest, and the forms and saddles of the lowest routes, aiming at 0.03 eV/Å, on 6 k-points and with a Gaussian smearing of 0.25 eV. Those runs had no spin. It passed by those of the host's hops that the potential, corrected by the case's DFT results, put about 0.3 eV or more under their route's top. Hops in which atoms pass from site to site in a ring round the cell were left out. Each relaxed hop was traced from end to end, in steps that move no atom by more than about 1 Å, so a short one may have no points but its ends and its top. No frequencies were calculated. Each energy is a single point on 34 k-points, with a search for lower electronic states, extrapolated from a smearing of 0.15 eV. There the program solves a few k-points and interpolates to the rest, and the search's trials take a coarser mesh. The other methods are such single points on r²SCAN's deciding structures, on 34 k-points, scaled to their own volume of Ru: PBEsol (360 eV, lengths × 0.9954) and RPBE (360 eV, lengths × 1.0116). Lengths, charges and moments are r²SCAN's. A route is a chain of hops that carries Ag on without end, at least partly along the named direction, and its migration barrier is its highest point over that defect's lowest form. A guest and its vacancy or extra atom travel together, within about half the cell's width, so routes on which they part are left out. Each activation energy counts from the lowest state in its own cell, so where the boundary binds the mover it can have a higher one than the crystal and still carry more. An activation energy adds the cost of forming that defect from the lowest state of Ag in the same cell, with the host's atoms taken from or given to the perfect crystal.", "known_errors": "In random cases without a gap, a second search, twice as hard and on another potential, changed the easiest direction's value by 0.03 eV on average (2% of the mean value), and by over 0.1 eV in 4 of 32, and the other direction's by 0.02 eV on average (1% of the mean value), and by over 0.1 eV in 3 of 32. In tests, mostly of metals' grain boundaries, a new search in a cell of about twice the area changed the easiest direction's value by 0.15 eV on average (8% of the mean value), and by over 0.1 eV in 7 of 12, and the other direction's by 0.13 eV on average (6% of the mean value), and by over 0.1 eV in 3 of 11. One ordered boundary or interface at 0 K isn't a real one, which is more disordered and has many routes.", "lab_check": "This sort missed its lab check, of activation energies in metals. Differences between guests in one metal were off by 0.41 eV, or 148% of their measured size. Differences between metals' self-diffusion were off by 0.50 eV, or 54% of their measured size. Most guests' measurements are of the triple product, which includes segregation, and were compared with the route's top over the guest in the perfect crystal. The median of three of our higher-energy boundaries stood for a polycrystal. Each was taken in its easiest direction, though a real polycrystal needs the harder ones too.", "clean_boundary": {"method": "r²SCAN", "crystal": "hcp", "disorientation_deg": 76.47, "energy_J_m2": 1.985, "excess_volume_A": 0.33, "work_of_separation_J_m2": 5.03, "roomiest_hole_radius_A": 2.19, "roomiest_hole_radius_in_the_bulk_A": 1.89, "repeat_in_coincidence_cells": 1, "found_by": "A search of 1,062 trials on interatomic potentials, ranked by the learned PET-MAD, varied the grains' slide, the boundary's number of atoms and its repeat, at the crystal's composition. r²SCAN relaxed the lowest candidates, and this is the lowest of those that ended soundly, or the simplest that ties with it."}, "doubts": ["Some of these results are doubtful; see the notes after them."], "in_the_perfect_crystal": [{"defect": "Ag on a site", "searched": {"PET-MAD": {"starts": 5, "forms": 1}, "r²SCAN": {"forms": 1}}, "forms": [{"form": "A", "Ag": {"neighbours_A": {"Ru": [2.69, 2.7, 2.7, 2.7, 2.7, 2.7, 2.74, 2.74, 2.74, 2.74, 2.74, 2.74]}, "next_atom_beyond_those_A": 3.77, "Voronoi_volume_A3": 14.2, "from_the_nearest_Ru_site_A": 0.0, "Bader_charge_e": -0.12}, "over_the_lowest_form_eV": {"r²SCAN": 0.0}}], "lowest_form_over_the_lowest_state_of_Ag_here_eV": {"r²SCAN": 0.0, "PBEsol": 0.0, "RPBE": 0.0}}, {"defect": "Ag in place of Ru, with one Ru vacancy", "searched": {"PET-MAD": {"starts": 40, "forms": 11, "paths": 35}, "r²SCAN": {"forms": 4, "paths": 3, "further_tops_looked_at": 1}}, "forms": [{"form": "A", "Ag": {"neighbours_A": {"Ru": [2.65, 2.66, 2.69, 2.69, 2.72, 2.74, 2.74, 2.76, 2.77, 2.78, 2.78]}, "next_atom_beyond_those_A": 3.7, "Voronoi_volume_A3": 15.6, "from_the_nearest_Ru_site_A": 0.11, "Bader_charge_e": -0.11}, "emptiest_Ru_site_before_it_was_emptied": {"neighbours_A": {"Ru": [2.64, 2.64, 2.64, 2.64, 2.64, 2.64, 2.7, 2.7, 2.7, 2.7, 2.7, 2.7]}, "next_atom_beyond_those_A": 3.78, "Voronoi_volume_A3": 13.5}, "nearest_atom_to_that_site_now_A": 2.54, "Ag_to_that_A": 2.54, "over_the_lowest_form_eV": {"r²SCAN": 0.0}}, {"form": "B", "Ag": {"neighbours_A": {"Ru": [2.67, 2.67, 2.69, 2.69, 2.7, 2.71, 2.73, 2.73, 2.77, 2.78, 2.86]}, "next_atom_beyond_those_A": 3.69, "Voronoi_volume_A3": 15.5, "from_the_nearest_Ru_site_A": 0.09, "Bader_charge_e": -0.12}, "emptiest_Ru_site_before_it_was_emptied": {"neighbours_A": {"Ru": [2.64, 2.64, 2.64, 2.64, 2.64, 2.64, 2.7, 2.7, 2.7, 2.7, 2.7, 2.7]}, "next_atom_beyond_those_A": 3.78, "Voronoi_volume_A3": 13.5}, "nearest_atom_to_that_site_now_A": 2.61, "Ag_to_that_A": 2.61, "over_the_lowest_form_eV": {"r²SCAN": 0.02}}, {"form": "C", "Ag": {"neighbours_A": {"Ru": [2.69, 2.69, 2.7, 2.7, 2.7, 2.7, 2.74, 2.74, 2.74, 2.74, 2.75, 2.75]}, "next_atom_beyond_those_A": 3.77, "Voronoi_volume_A3": 14.2, "from_the_nearest_Ru_site_A": 0.0, "Bader_charge_e": -0.11}, "emptiest_Ru_site_before_it_was_emptied": {"neighbours_A": {"Ru": [2.64, 2.64, 2.64, 2.64, 2.64, 2.64, 2.7, 2.7, 2.7, 2.7, 2.7, 2.7]}, "next_atom_beyond_those_A": 3.78, "Voronoi_volume_A3": 13.5}, "nearest_atom_to_that_site_now_A": 2.61, "Ag_to_that_A": 4.68, "over_the_lowest_form_eV": {"r²SCAN": 0.35}}], "lowest_form_over_the_lowest_state_of_Ag_here_eV": {"r²SCAN": 2.43, "PBEsol": 2.66, "RPBE": 2.27}, "main_hops": [{"hop": 1, "between_forms": ["B", "B"], "atoms_that_move_A": [["Ag", 2.52]], "Ag_at_the_top": {"neighbours_A": {"Ru": [2.46, 2.51, 2.51, 2.6, 2.87, 2.87, 2.88, 2.88]}, "next_atom_beyond_those_A": 3.48, "Voronoi_volume_A3": 17.5, "Bader_charge_e": -0.04}, "top_over_its_two_ends_eV": {"r²SCAN": [1.4, 1.4]}, "top_over_the_lowest_form_eV": {"r²SCAN": 1.42}}, {"hop": 2, "between_forms": ["B", "B"], "atoms_that_move_A": [["Ru", 2.76]], "Ru_at_the_top": {"neighbours_A": {"Ru": [2.35, 2.47, 2.47, 2.79, 2.8, 2.8, 2.8], "Ag": [2.6]}, "next_atom_beyond_those_A": 3.45, "Voronoi_volume_A3": 16.8, "Bader_charge_e": 0.1}, "top_over_its_two_ends_eV": {"r²SCAN": [2.23, 2.23]}, "top_over_the_lowest_form_eV": {"r²SCAN": 2.25}}, {"hop": 3, "between_forms": ["B", "C"], "atoms_that_move_A": [["Ru", 2.63]], "Ru_at_the_top": {"neighbours_A": {"Ru": [2.4, 2.44, 2.44, 2.54, 2.8, 2.8, 2.83, 2.83]}, "next_atom_beyond_those_A": 3.46, "Voronoi_volume_A3": 16.8, "Bader_charge_e": 0.08}, "top_over_its_two_ends_eV": {"r²SCAN": [2.34, 2.01]}, "top_over_the_lowest_form_eV": {"r²SCAN": 2.36}}], "lowest_route_in_any_direction": {"hops_in_a_repeat": 5, "repeat_A": 2.7, "highest_hop": 3, "migration_barrier_eV": {"r²SCAN": 2.36, "PBEsol": 2.45, "RPBE": 2.17}}}, {"defect": "Ag as an interstitial, or on a site beside an interstitial Ru atom", "not_calculated": "The learned potential put this defect's forms, and any routes that it found, over 1 eV above another's."}], "at_the_boundary": [{"defect": "Ag on a site", "searched": {"PET-MAD": {"starts": 22, "forms": 6}, "r²SCAN": {"forms": 1}}, "forms": [{"form": "A", "Ag": {"height_A": 0.0, "neighbours_A": {"Ru": [2.78, 2.78, 2.8, 2.8, 2.81, 2.81, 2.82, 2.82, 2.83, 2.83, 2.84, 2.85]}, "next_atom_beyond_those_A": 3.73, "Voronoi_volume_A3": 16.3, "from_the_nearest_Ru_site_A": 0.02, "Bader_charge_e": -0.1}, "over_the_lowest_form_eV": {"r²SCAN": 0.0}}], "lowest_form_over_the_lowest_state_of_Ag_here_eV": {"r²SCAN": 0.0, "PBEsol": 0.0, "RPBE": 0.0}}, {"defect": "Ag in place of Ru, with one Ru vacancy", "searched": {"PET-MAD": {"starts": 194, "forms": 168, "paths": 481}, "r²SCAN": {"forms": 18, "paths": 18, "further_tops_looked_at": 12}}, "forms": [{"form": "A", "Ag": {"height_A": 0.21, "neighbours_A": {"Ru": [2.67, 2.72, 2.73, 2.92, 2.97, 2.98, 3.07, 3.14, 3.18, 3.21, 3.23, 3.34]}, "next_atom_beyond_those_A": 3.41, "Voronoi_volume_A3": 19.1, "from_the_nearest_Ru_site_A": 0.95, "Bader_charge_e": 0.0}, "emptiest_Ru_site_before_it_was_emptied": {"height_A": 1.16, "neighbours_A": {"Ru": [2.32, 2.52, 2.55, 2.57, 2.61, 2.63, 2.64, 2.79, 2.8, 2.83]}, "next_atom_beyond_those_A": 3.63, "Voronoi_volume_A3": 14.0}, "nearest_atom_to_that_site_now_A": 1.37, "Ag_to_that_A": 1.37, "over_the_lowest_form_eV": {"r²SCAN": 0.0}}, {"form": "B", "Ag": {"height_A": 1.64, "neighbours_A": {"Ru": [2.65, 2.68, 2.71, 2.74, 2.74, 2.78, 2.79, 2.8, 2.82, 2.82, 2.83]}, "next_atom_beyond_those_A": 3.43, "Voronoi_volume_A3": 15.8, "from_the_nearest_Ru_site_A": 0.17, "Bader_charge_e": -0.08}, "emptiest_Ru_site_before_it_was_emptied": {"height_A": 1.16, "neighbours_A": {"Ru": [2.32, 2.52, 2.55, 2.57, 2.61, 2.63, 2.64, 2.79, 2.8, 2.83]}, "next_atom_beyond_those_A": 3.63, "Voronoi_volume_A3": 14.0}, "nearest_atom_to_that_site_now_A": 2.04, "Ag_to_that_A": 4.61, "over_the_lowest_form_eV": {"r²SCAN": 0.79}}, {"form": "C", "Ag": {"height_A": 0.05, "neighbours_A": {"Ru": [2.77, 2.77, 2.78, 2.79, 2.81, 2.82, 2.83, 2.84, 2.85, 2.86, 2.91]}, "next_atom_beyond_those_A": 3.65, "Voronoi_volume_A3": 17.8, "from_the_nearest_Ru_site_A": 0.1, "Bader_charge_e": -0.09}, "emptiest_Ru_site_before_it_was_emptied": {"height_A": 1.78, "neighbours_A": {"Ru": [2.6, 2.61, 2.63, 2.64, 2.66, 2.68, 2.68, 2.69, 2.75, 2.76, 2.8]}, "next_atom_beyond_those_A": 3.56, "Voronoi_volume_A3": 14.6}, "nearest_atom_to_that_site_now_A": 2.55, "Ag_to_that_A": 2.66, "over_the_lowest_form_eV": {"r²SCAN": 0.9}}, {"form": "D", "Ag": {"height_A": 1.49, "neighbours_A": {"Ru": [2.66, 2.66, 2.71, 2.75, 2.75, 2.84, 2.86, 2.87, 2.96, 3.01, 3.31]}, "next_atom_beyond_those_A": 3.56, "Voronoi_volume_A3": 18.1, "from_the_nearest_Ru_site_A": 0.3, "Bader_charge_e": -0.05}, "emptiest_Ru_site_before_it_was_emptied": {"height_A": 0.0, "neighbours_A": {"Ru": [2.68, 2.68, 2.74, 2.74, 2.75, 2.75, 2.79, 2.79, 2.8, 2.8, 2.83, 2.83]}, "next_atom_beyond_those_A": 3.77, "Voronoi_volume_A3": 15.5}, "nearest_atom_to_that_site_now_A": 2.47, "Ag_to_that_A": 2.47, "over_the_lowest_form_eV": {"r²SCAN": 1.09}}, {"form": "E", "Ag": {"height_A": 1.52, "neighbours_A": {"Ru": [2.64, 2.66, 2.73, 2.74, 2.74, 2.85, 2.85, 2.85, 2.91, 2.98]}, "next_atom_beyond_those_A": 3.36, "Voronoi_volume_A3": 18.0, "from_the_nearest_Ru_site_A": 0.31, "Bader_charge_e": -0.04}, "emptiest_Ru_site_before_it_was_emptied": {"height_A": 0.0, "neighbours_A": {"Ru": [2.68, 2.68, 2.74, 2.74, 2.75, 2.75, 2.79, 2.79, 2.8, 2.8, 2.83, 2.83]}, "next_atom_beyond_those_A": 3.77, "Voronoi_volume_A3": 15.5}, "nearest_atom_to_that_site_now_A": 2.5, "Ag_to_that_A": 2.5, "over_the_lowest_form_eV": {"r²SCAN": 1.24}}, {"form": "F", "Ag": {"height_A": 1.16, "neighbours_A": {"Ru": [2.42, 2.58, 2.6, 2.65, 2.68, 2.68, 2.68, 2.81, 2.83, 2.84]}, "next_atom_beyond_those_A": 3.59, "Voronoi_volume_A3": 14.8, "from_the_nearest_Ru_site_A": 0.03, "Bader_charge_e": -0.15}, "emptiest_Ru_site_before_it_was_emptied": {"height_A": 1.16, "neighbours_A": {"Ru": [2.32, 2.52, 2.55, 2.57, 2.61, 2.63, 2.64, 2.79, 2.8, 2.83]}, "next_atom_beyond_those_A": 3.63, "Voronoi_volume_A3": 14.0}, "nearest_atom_to_that_site_now_A": 2.02, "Ag_to_that_A": 5.22, "over_the_lowest_form_eV": {"r²SCAN": 1.26}}], "main_hops": [{"hop": 1, "between_forms": ["C", "E"], "atoms_that_move_A": [["Ag", 2.4]], "Ag_at_the_top": {"height_A": 0.66, "neighbours_A": {"Ru": [2.59, 2.63, 2.72, 2.72, 2.81, 2.83, 3.04, 3.11, 3.24]}, "next_atom_beyond_those_A": 3.35, "Voronoi_volume_A3": 19.8, "Bader_charge_e": 0.01}, "top_over_its_two_ends_eV": {"r²SCAN": [0.67, 0.33]}, "top_over_the_lowest_form_eV": {"r²SCAN": 1.58}}, {"hop": 2, "between_forms": ["one that isn't listed", "one that isn't listed"], "atoms_that_move_A": [["Ru", 2.47], ["Ag", 2.39]], "Ag_at_the_top": {"height_A": 1.11, "neighbours_A": {"Ru": [2.51, 2.57, 2.61, 2.65, 2.68, 2.74, 2.82, 2.97, 3.16]}, "next_atom_beyond_those_A": 3.24, "Voronoi_volume_A3": 16.5, "Bader_charge_e": -0.1}, "top_over_the_lowest_form_eV": {"r²SCAN": 1.93}}, {"hop": 3, "between_forms": ["A", "F"], "atoms_that_move_A": [["Ru", 2.65], ["Ru", 2.59], ["Ag", 1.38]], "Ag_at_the_top": {"height_A": 0.73, "neighbours_A": {"Ru": [2.59, 2.67, 2.71, 2.71, 2.73, 2.76, 2.83, 2.86, 2.91, 2.93]}, "next_atom_beyond_those_A": 3.36, "Voronoi_volume_A3": 16.5, "Bader_charge_e": -0.1}, "top_over_its_two_ends_eV": {"r²SCAN": [2.02, 0.76]}, "top_over_the_lowest_form_eV": {"r²SCAN": 2.02}}, {"hop": 4, "between_forms": ["B", "D"], "atoms_that_move_A": [["Ru", 2.76]], "Ru_at_the_top": {"height_A": 0.75, "neighbours_A": {"Ru": [2.32, 2.43, 2.46, 2.65, 2.77, 2.8]}, "next_atom_beyond_those_A": 3.07, "Voronoi_volume_A3": 17.0, "Bader_charge_e": 0.01}, "top_over_its_two_ends_eV": {"r²SCAN": [1.49, 1.18]}, "top_over_the_lowest_form_eV": {"r²SCAN": 2.27}}], "lowest_route_along_[1-100]": {"hops_in_a_repeat": 12, "repeat_A": {"[1-100]": 4.68, "[22-4-3]": 0.0}, "highest_hop": 3, "migration_barrier_eV": {"r²SCAN": 2.02, "PBEsol": 2.03, "RPBE": 1.92}}, "lowest_route_along_[22-4-3]": {"hops_in_a_repeat": 26, "repeat_A": {"[1-100]": 0.0, "[22-4-3]": 6.89}, "highest_hop": 4, "migration_barrier_eV": {"r²SCAN": 2.27, "PBEsol": 2.5, "RPBE": 2.18}}}, {"defect": "Ag as an interstitial, or on a site beside an interstitial Ru atom", "searched": {"PET-MAD": {"starts": 137, "forms": 40, "paths": 1000}, "r²SCAN": {"forms": 11, "paths": 9, "further_tops_looked_at": 2}}, "forms": [{"form": "A", "Ag": {"height_A": 0.0, "neighbours_A": {"Ru": [2.76, 2.77, 2.77, 2.78, 2.78, 2.85, 2.85, 2.86, 2.86, 2.94, 2.94, 2.94, 2.95]}, "next_atom_beyond_those_A": 3.82, "Voronoi_volume_A3": 16.5, "from_the_nearest_Ru_site_A": 0.07, "Bader_charge_e": -0.07}, "Ru_atom_farthest_off_a_site": {"height_A": 0.0, "neighbours_A": {"Ru": [2.34, 2.35, 2.46, 2.46, 2.53, 2.53, 2.54, 2.59], "Ag": [2.76]}, "next_atom_beyond_those_A": 3.16, "Voronoi_volume_A3": 12.3, "from_the_nearest_Ru_site_A": 2.03}, "Ag_to_that_A": 2.76, "host_atoms_well_off_their_sites": 1, "over_the_lowest_form_eV": {"r²SCAN": 0.0}}, {"form": "B", "Ag": {"height_A": 0.0, "neighbours_A": {"Ru": [2.65, 2.76, 2.76, 2.77, 2.77, 2.86, 2.86, 2.87, 2.87, 3.0, 3.01, 3.03, 3.04]}, "next_atom_beyond_those_A": 3.57, "Voronoi_volume_A3": 16.5, "from_the_nearest_Ru_site_A": 0.12, "Bader_charge_e": -0.06}, "Ru_atom_farthest_off_a_site": {"height_A": 0.0, "neighbours_A": {"Ru": [2.35, 2.35, 2.46, 2.46, 2.51, 2.51, 2.51, 2.73], "Ag": [2.65]}, "next_atom_beyond_those_A": 3.13, "Voronoi_volume_A3": 12.3, "from_the_nearest_Ru_site_A": 2.05}, "Ag_to_that_A": 2.65, "host_atoms_well_off_their_sites": 1, "over_the_lowest_form_eV": {"r²SCAN": 0.05}}, {"form": "C", "Ag": {"height_A": 1.23, "neighbours_A": {"Ru": [2.49, 2.53, 2.54, 2.55, 2.64, 2.68, 2.77, 2.78, 2.96, 3.03, 3.09]}, "next_atom_beyond_those_A": 3.43, "Voronoi_volume_A3": 14.8, "from_the_nearest_Ru_site_A": 0.28, "Bader_charge_e": -0.14}, "Ru_atom_farthest_off_a_site": {"height_A": 0.01, "neighbours_A": {"Ru": [2.34, 2.35, 2.46, 2.51, 2.51, 2.52, 2.61, 2.74], "Ag": [2.53]}, "next_atom_beyond_those_A": 3.12, "Voronoi_volume_A3": 12.3, "from_the_nearest_Ru_site_A": 2.05}, "Ag_to_that_A": 2.53, "host_atoms_well_off_their_sites": 1, "over_the_lowest_form_eV": {"r²SCAN": 0.94}}, {"form": "D", "Ag": {"height_A": 0.0, "neighbours_A": {"Ru": [2.4, 2.4, 2.52, 2.52, 2.54, 2.55, 2.64, 2.64, 2.78, 3.12, 3.12]}, "next_atom_beyond_those_A": 3.67, "Voronoi_volume_A3": 13.0, "from_the_nearest_Ru_site_A": 2.03, "Bader_charge_e": -0.22}, "over_the_lowest_form_eV": {"r²SCAN": 1.51}}], "main_hops": [{"hop": 1, "between_forms": ["D", "one that isn't listed"], "atoms_that_move_A": [["Ru", 2.28], ["Ag", 2.15]], "Ag_at_the_top": {"height_A": 0.27, "neighbours_A": {"Ru": [2.41, 2.46, 2.55, 2.56, 2.59, 2.6, 2.72, 2.78, 2.8, 3.07]}, "next_atom_beyond_those_A": 3.42, "Voronoi_volume_A3": 14.1, "Bader_charge_e": -0.17}, "top_over_the_lowest_form_eV": {"r²SCAN": 2.51}}, {"hop": 2, "between_forms": ["D", "C"], "atoms_that_move_A": [["Ag", 2.25], ["Ru", 2.18]], "Ag_at_the_top": {"height_A": 0.27, "neighbours_A": {"Ru": [2.38, 2.43, 2.58, 2.62, 2.66, 2.67, 2.67, 2.78, 2.84, 2.99]}, "next_atom_beyond_those_A": 3.22, "Voronoi_volume_A3": 14.4, "Bader_charge_e": -0.14}, "top_over_its_two_ends_eV": {"r²SCAN": [1.02, 1.59]}, "top_over_the_lowest_form_eV": {"r²SCAN": 2.54}}, {"hop": 3, "between_forms": ["D", "B"], "atoms_that_move_A": [["Ru", 2.54], ["Ag", 2.47]], "Ag_at_the_top": {"height_A": 0.0, "neighbours_A": {"Ru": [2.43, 2.45, 2.45, 2.56, 2.56, 2.77, 2.77, 2.9, 2.9]}, "next_atom_beyond_those_A": 3.23, "Voronoi_volume_A3": 14.7, "Bader_charge_e": -0.14}, "top_over_its_two_ends_eV": {"r²SCAN": [1.43, 2.89]}, "top_over_the_lowest_form_eV": {"r²SCAN": 2.94}}], "lowest_route_along_[1-100]": {"hops_in_a_repeat": 2, "repeat_A": {"[1-100]": 4.68, "[22-4-3]": 0.0}, "highest_hop": 3, "migration_barrier_eV": {"r²SCAN": 2.94, "PBEsol": 3.0, "RPBE": 2.77}}, "lowest_route_along_[22-4-3]": {"hops_in_a_repeat": 12, "repeat_A": {"[1-100]": 0.0, "[22-4-3]": 6.89}, "highest_hop": 2, "migration_barrier_eV": {"r²SCAN": 2.54, "PBEsol": 2.48, "RPBE": 2.38}}}], "result": {"in the perfect crystal": {"carried_in_r²SCAN_by": "Ag in place of Ru, with one Ru vacancy", "activation_energy_eV": {"r²SCAN": 4.79, "PBEsol": 5.11, "RPBE": 4.45}}, "along [1-100]": {"carried_in_r²SCAN_by": "Ag in place of Ru, with one Ru vacancy", "activation_energy_eV": {"r²SCAN": 3.38, "PBEsol": 3.4, "RPBE": 3.08}}, "along [22-4-3]": {"carried_in_r²SCAN_by": "Ag in place of Ru, with one Ru vacancy", "activation_energy_eV": {"r²SCAN": 3.63, "PBEsol": 3.84, "RPBE": 3.34}}, "segregation_energy_eV_negative_if_bound": {"r²SCAN": -1.25, "PBEsol": -1.2, "RPBE": -1.19}, "easiest_top_over_the_lowest_state_in_the_perfect_crystal_eV": {"r²SCAN": 2.13, "PBEsol": 2.2, "RPBE": 1.89}, "easiest_direction_less_the_perfect_crystal_eV": {"r²SCAN": -1.41, "PBEsol": -1.71, "RPBE": -1.37}, "agreement": "The methods agree on the sign. In r²SCAN, PBEsol and RPBE the activation energy is lower along the boundary. They span 0.34 eV, or 20% of the largest.", "with_the_segregation_energy_counted": {"about": "That difference plus the segregation energy is the change in the activation energy of the flux of Ag, while it's dilute and in equilibrium with the perfect crystal. A strongly bound one soon fills its sites, and then gains less.", "easiest_direction_less_the_perfect_crystal_eV": {"r²SCAN": -2.66, "PBEsol": -2.91, "RPBE": -2.56}, "agreement": "The methods agree on the sign. In r²SCAN, PBEsol and RPBE that flux has a lower activation energy along the boundary. They span 0.35 eV, or 12% of the largest."}, "log10_rates": {"about": "The common logarithm of (kT/h) exp(−E/kT), per second, with that activation energy as E. The prefactor is assumed, and entropies and correlation are left out, so it may be off by a few powers of ten.", "at_100_C": {"easiest direction": {"r²SCAN": -32.8, "PBEsol": -33.0, "RPBE": -28.7, "spread": 4.3}, "perfect crystal": {"r²SCAN": -51.8, "PBEsol": -56.1, "RPBE": -47.2, "spread": 8.9}}, "at_400_C": {"easiest direction": {"r²SCAN": -12.2, "PBEsol": -12.3, "RPBE": -9.9, "spread": 2.4}, "perfect crystal": {"r²SCAN": -22.7, "PBEsol": -25.1, "RPBE": -20.2, "spread": 4.9}}}}, "structures": {"of": "Ag in place of Ru, with one Ru vacancy, at the boundary, relaxed in r²SCAN", "cell_A": [[4.6836, -6.8859, 0.0], [4.6836, 6.8859, 0.0], [0.0, 0.0, 25.7668]], "boundary_at_z_A": 12.88, "symbols": "Ru Ru Ru Ru Ru Ru Ru Ru Ru Ru Ru Ru Ru Ru Ru Ru Ru Ru Ru Ru Ru Ru Ru Ru Ru Ru Ru Ru Ru Ru Ru Ru Ru Ru Ru Ru Ru Ru Ru Ru Ru Ru Ru Ru Ru Ru Ru Ru Ru Ru Ru Ru Ru Ru Ru Ru Ru Ru Ru Ru Ru Ru Ru Ru Ru Ru Ru Ru Ru Ru Ru Ru Ru Ru Ru Ru Ru Ru Ru Ru Ru Ru Ru Ru Ru Ru Ru Ru Ru Ru Ru Ru Ru Ru Ru Ru Ru Ru Ru Ru Ru Ru Ru Ru Ru Ru Ru Ru Ru Ru Ru Ru Ru Ru Ru Ru Ru Ru Ag", "lowest_form_A": [[2.74, 0.72, 0.0], [4.29, 4.16, 0.0], [0.39, 1.71, 1.16], [1.95, 5.15, 1.16], [4.28, 6.17, 1.78], [2.75, 2.72, 1.78], [2.75, 2.72, 23.99], [4.28, 6.17, 23.99], [1.95, 5.15, 24.6], [0.39, 1.71, 24.6], [7.42, 0.72, 0.0], [8.97, 4.16, 0.0], [5.08, 1.71, 1.16], [6.63, 5.15, 1.16], [8.96, 6.17, 1.78], [7.43, 2.72, 1.78], [7.43, 2.72, 23.99], [8.96, 6.17, 23.99], [6.63, 5.15, 24.6], [5.08, 1.71, 24.6], [1.98, 0.39, 2.62], [0.36, 3.83, 2.63], [4.26, 1.45, 3.57], [2.77, 4.89, 3.57], [0.39, 5.95, 4.35], [1.95, 2.51, 4.36], [2.73, 0.13, 5.21], [4.3, 3.56, 5.22], [1.95, 4.64, 6.03], [0.39, 1.2, 6.03], [2.73, 2.25, 6.92], [4.28, 5.69, 6.89], [0.4, 3.3, 7.73], [1.97, 6.76, 7.72], [2.73, 4.36, 8.59], [4.29, 0.92, 8.6], [0.44, 5.44, 9.35], [1.95, 2.01, 9.44], [2.68, 6.52, 10.31], [4.26, 3.04, 10.3], [1.95, 4.14, 11.14], [0.42, 0.73, 11.21], [4.3, 5.17, 11.72], [1.96, 6.2, 12.88], [0.22, 2.8, 12.88], [4.29, 5.18, 14.04], [2.69, -0.36, 15.49], [0.41, 0.72, 14.57], [1.94, 4.16, 14.64], [2.69, 6.52, 15.46], [4.26, 3.04, 15.46], [0.44, 5.45, 16.42], [1.95, 2.01, 16.33], [4.29, 0.93, 17.17], [2.73, 4.36, 17.17], [1.97, 6.77, 18.05], [0.4, 3.31, 18.04], [2.73, 2.25, 18.85], [4.28, 5.69, 18.88], [1.95, 4.64, 19.74], [0.39, 1.2, 19.74], [4.3, 3.56, 20.55], [2.73, 0.13, 20.56], [1.95, 2.51, 21.41], [0.39, 5.96, 21.42], [4.26, 1.45, 22.19], [2.77, 4.89, 22.2], [1.98, 0.39, 23.14], [0.36, 3.83, 23.14], [6.66, 0.39, 2.62], [5.04, 3.83, 2.63], [8.94, 1.45, 3.57], [7.45, 4.89, 3.57], [5.07, 5.96, 4.35], [6.64, 2.52, 4.35], [7.41, 0.12, 5.21], [8.98, 3.57, 5.21], [6.63, 4.64, 6.03], [5.08, 1.2, 6.03], [7.42, 2.25, 6.89], [8.98, 5.69, 6.9], [5.06, 3.32, 7.72], [6.64, 6.76, 7.72], [7.42, 4.39, 8.57], [8.98, 0.92, 8.6], [5.1, 5.43, 9.34], [6.59, 2.0, 9.33], [7.37, 6.52, 10.27], [9.02, 3.06, 10.26], [6.62, 4.17, 11.08], [5.07, 0.73, 11.17], [7.41, 1.77, 11.71], [8.95, 5.21, 11.72], [6.63, 6.1, 12.88], [5.21, 2.81, 12.87], [8.95, 5.21, 14.05], [7.42, 1.77, 14.05], [5.07, 0.73, 14.6], [6.62, 4.17, 14.68], [9.02, 3.06, 15.5], [5.1, 5.43, 16.43], [6.59, 2.01, 16.43], [8.98, 0.92, 17.17], [7.42, 4.4, 17.19], [6.64, 6.77, 18.04], [5.06, 3.32, 18.04], [7.42, 2.25, 18.87], [8.98, 5.69, 18.87], [6.63, 4.65, 19.74], [5.08, 1.2, 19.73], [8.98, 3.57, 20.56], [7.41, 0.12, 20.56], [6.64, 2.52, 21.42], [5.07, 5.96, 21.42], [8.94, 1.45, 22.2], [7.45, 4.89, 22.2], [6.66, 0.39, 23.14], [5.04, 3.83, 23.14], [2.74, 1.81, 13.09]], "top_of_the_easiest_route_A": [[2.74, 0.72, 0.0], [4.29, 4.16, 0.0], [0.39, 1.71, 1.16], [1.95, 5.15, 1.16], [4.28, 6.17, 1.78], [2.75, 2.72, 1.78], [2.75, 2.72, 23.99], [4.28, 6.17, 23.99], [1.95, 5.15, 24.6], [0.39, 1.71, 24.6], [7.42, 0.72, 0.0], [8.97, 4.16, 0.0], [5.08, 1.71, 1.16], [6.63, 5.15, 1.16], [8.96, 6.17, 1.78], [7.43, 2.72, 1.78], [7.43, 2.72, 23.99], [8.96, 6.17, 23.99], [6.63, 5.15, 24.6], [5.08, 1.71, 24.6], [1.97, 0.4, 2.63], [0.35, 3.84, 2.63], [4.24, 1.47, 3.57], [2.75, 4.92, 3.57], [0.37, 5.98, 4.34], [1.93, 2.53, 4.35], [2.69, 0.16, 5.21], [4.27, 3.59, 5.22], [1.91, 4.68, 6.03], [0.36, 1.23, 6.04], [2.69, 2.29, 6.9], [4.25, 5.73, 6.89], [0.34, 3.35, 7.73], [1.91, 6.81, 7.72], [2.67, 4.42, 8.57], [4.24, 0.97, 8.6], [0.35, 5.5, 9.34], [1.88, 2.07, 9.4], [2.6, 6.62, 10.29], [4.22, 3.12, 10.23], [1.83, 4.25, 11.05], [0.27, 0.74, 11.15], [4.17, 5.24, 11.72], [2.01, 6.16, 12.86], [0.07, 2.86, 12.94], [4.34, 5.21, 14.06], [2.63, -0.5, 15.54], [0.4, 0.75, 14.56], [1.99, 4.12, 14.64], [2.77, 6.48, 15.53], [4.4, 3.0, 15.46], [0.49, 5.38, 16.44], [2.03, 1.96, 16.26], [4.34, 0.9, 17.11], [2.8, 4.31, 17.16], [2.02, 6.73, 18.05], [0.45, 3.27, 18.01], [2.78, 2.21, 18.84], [4.32, 5.66, 18.88], [1.99, 4.61, 19.73], [0.44, 1.18, 19.75], [4.32, 3.54, 20.55], [2.76, 0.1, 20.56], [1.98, 2.49, 21.4], [0.42, 5.94, 21.41], [4.28, 1.44, 22.2], [2.79, 4.88, 22.2], [1.99, 0.39, 23.14], [0.37, 3.83, 23.14], [6.66, 0.4, 2.63], [5.03, 3.84, 2.63], [8.92, 1.47, 3.57], [7.44, 4.91, 3.57], [5.05, 5.98, 4.35], [6.61, 2.54, 4.35], [7.38, 0.15, 5.21], [8.95, 3.59, 5.21], [6.6, 4.68, 6.04], [5.04, 1.23, 6.04], [7.37, 2.29, 6.91], [8.93, 5.72, 6.89], [5.03, 3.35, 7.72], [6.59, 6.81, 7.72], [7.36, 4.44, 8.59], [8.92, 0.97, 8.59], [5.05, 5.49, 9.36], [6.55, 2.06, 9.43], [7.32, 6.56, 10.28], [8.91, 3.1, 10.29], [6.6, 4.22, 11.13], [4.98, 0.76, 11.17], [7.33, 1.8, 11.94], [8.9, 5.25, 11.72], [6.64, 6.2, 12.91], [4.94, 2.97, 12.76], [9.04, 5.22, 14.1], [6.35, 1.38, 14.2], [3.98, 0.88, 14.01], [6.75, 4.01, 14.41], [9.0, 3.03, 15.51], [5.14, 5.4, 16.46], [6.72, 2.02, 16.49], [9.04, 0.9, 17.18], [7.47, 4.36, 17.19], [6.69, 6.72, 18.04], [5.11, 3.27, 18.04], [7.48, 2.22, 18.94], [9.02, 5.66, 18.88], [6.67, 4.62, 19.74], [5.11, 1.16, 19.72], [9.03, 3.55, 20.56], [7.44, 0.1, 20.56], [6.65, 2.5, 21.42], [5.1, 5.93, 21.41], [8.96, 1.44, 22.2], [7.47, 4.88, 22.2], [6.67, 0.38, 23.14], [5.05, 3.83, 23.14], [2.5, 1.91, 12.16]]}, "notes_on_the_results": {"doubts": ["For Ag in place of Ru, with one Ru vacancy, at the boundary: its highest hop along [1-100] moves 3 atoms at once, by 6.6 Å in all, in a cell only 8.3 Å wide, so its barrier may depend on that width.", "For Ag as an interstitial, or on a site beside an interstitial Ru atom, at the boundary: in this narrow cell it can travel through its periodic image, by a closed row of displaced atoms or by leaving a part of itself behind, which is no lone defect's route. Such forms, and the hops whose proposed paths do so, were set aside. "]}, "run_times": ["search for forms and paths on the learned potential PET-MAD, 27 runs (95 to 121 atoms): 2 to 2,377 s each on 8 vCPUs (AMD EPYC, AMD EPYC 9755, Intel Xeon).", "search for forms and paths on the learned potential PET-MAD, 4 runs (119 to 121 atoms): 22 to 2,045 s each on 16 vCPUs (AMD EPYC, Intel Xeon, Intel Xeon 6975P-C).", "force constants on the learned potential PET-MAD, from which DFT's optimiser starts, 20 runs (119 to 121 atoms): 29 to 171 s each on 8 vCPUs (AMD EPYC, AMD EPYC 9755, Intel Xeon).", "r²SCAN relaxations of forms, paths and saddles in the DFT code, 27 runs (119 to 121 atoms): 10 to 131 s each on one H100.", "r²SCAN single point, with a search for lower electronic states, in the DFT code, 18 runs (119 to 121 atoms): 40 to 65 s each on one H100.", "PBEsol stresses of the perfect crystal, for its lattice, in the DFT code (2 atoms): 13 s on 16 vCPUs (AMD EPYC).", "PBEsol single point, with a search for lower electronic states, in the DFT code, 9 runs (119 to 121 atoms): 21 to 31 s each on one H100.", "RPBE stresses of the perfect crystal, for its lattice, in the DFT code (2 atoms): 13 s on 16 vCPUs (AMD EPYC).", "RPBE single point, with a search for lower electronic states, in the DFT code, 9 runs (119 to 121 atoms): 22 to 30 s each on one H100.", "r²SCAN single point, with a search for lower electronic states, in the DFT code (120 atoms): 45 s on one H200.", "PBEsol single point, with a search for lower electronic states, in the DFT code (120 atoms): 21 s on one H200.", "RPBE single point, with a search for lower electronic states, in the DFT code (120 atoms): 20 s on one H200.", "r²SCAN relaxations of forms, paths and saddles in the DFT code, 7 runs (95 to 96 atoms): 186 to 672 s each on 8 vCPUs (AMD EPYC 9755).", "r²SCAN single point, with a search for lower electronic states, in the DFT code, 8 runs (95 to 96 atoms): 676 to 1,544 s each on 8 vCPUs (AMD EPYC, AMD EPYC 9755, Intel Xeon).", "PBEsol single point, with a search for lower electronic states, in the DFT code, 5 runs (95 to 96 atoms): 238 to 544 s each on 8 vCPUs (AMD EPYC, AMD EPYC 9755).", "RPBE single point, with a search for lower electronic states, in the DFT code, 5 runs (95 to 96 atoms): 251 to 894 s each on 8 vCPUs (AMD EPYC, AMD EPYC 9755, Intel Xeon)."]}